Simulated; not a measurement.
{"formula": "Ba3As2O6", "space_group": "P-1", "property": "spin–orbit splittings at the band edges", "method": {"name": "r²SCAN with spin–orbit coupling", "program": "dft", "known_error": "In our tests on 11 semiconductors with no atom heavier than tellurium, r²SCAN's split-off energies were typically 5% under the measured ones (in Carrier and Wei, arXiv:cond-mat/0403409), while its gaps are usually too narrow, and its spin splittings have had only one test against measurement (Sakano et al., arXiv:1205.3005)."}, "notes": ["The bands, and so the gap, were made self-consistent with spin–orbit coupling, with no atom moved.", "The crystal has an inversion, which with time reversal keeps every level twofold, so no band's spins are split.", "Coordinates of k are in the reciprocal axes of the conventional cell.", "The remaining notes are on the crystal's structure and ground state.", "The gap in r²SCAN is typically 20 to 30% too narrow, by our tests."], "values": {"r²SCAN_gap_without_the_coupling_eV": 3.82, "r²SCAN_gap_with_the_coupling_eV": 3.82, "valence_top_at": "zone-boundary point k = (0.5, −0.5, 0.5)", "conduction_bottom_at": "near k = (0.29, 0.29, −0.04)", "valence_spin_splitting_meV": 0, "valence_spin_splitting_coefficient_α_eV_Å": 0, "conduction_spin_splitting_meV": 0, "conduction_spin_splitting_coefficient_α_eV_Å": 0}, "structure": {"cell": {"a": 5.894, "b": 9.458, "c": 12.13, "alpha": 104.24, "beta": 90.29, "gamma": 107.35}, "sites": [["Ba", "1a", 0, 0, 0], ["Ba", "2i", 0.1362, 0.2803, 0.7954], ["Ba", "2i", 0.2296, 0.3894, 0.2065], ["Ba", "2i", 0.3932, 0.7867, 0.4595], ["Ba", "2i", 0.4888, 0.9705, 0.8018], ["As", "2i", 0.0387, 0.0838, 0.3677], ["As", "2i", 0.2394, 0.5003, 0.5978], ["As", "2i", 0.3231, 0.6663, 0.9966], ["O", "2i", 0.0148, 0.5651, 0.3288], ["O", "2i", 0.0338, 0.0842, 0.2195], ["O", "2i", 0.0851, 0.7451, 1.0012], ["O", "2i", 0.2111, 0.9576, 0.3575], ["O", "2i", 0.2559, 0.0374, 0.6384], ["O", "2i", 0.373, 0.6777, 0.1415], ["O", "2i", 0.3673, 0.6942, 0.6757], ["O", "2i", 0.4212, 0.414, 0.6571], ["O", "2i", 0.4363, 0.1752, 0.0189]], "relaxed_in": "r²SCAN", "starting_structure": "a guess, made by putting other elements into another crystal's structure, and relaxing or resizing it with learned potentials"}, "ground_state": {"method": "r²SCAN", "program": "dft", "energy_above_hull_meV_per_atom": 0, "magnetic_order": "none"}, "notes_on_the_results": {"notes": ["Without the coupling, neither edge is a threefold level that lies clear of the other bands, so no split-off energy is given."]}, "run_times": {"this_property": ["r²SCAN+SOC single point with band energies (33 atoms, 16 k-points, with a search for the band edges over many further k-points): 52 s on 16 vCPUs (AMD EPYC)."]}}